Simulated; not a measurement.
{"formula": "SrCN2", "space_group": "R-3m", "property": "surface energy and band edges", "of": {"face": "(1 0 -1 4)", "termination": "N, with SrC at 0.83 Å beneath it as cut"}, "method": {"name": "r²SCAN on a slab", "program": "dft"}, "notes": ["The cut breaks 14.8 Sr–N (2.63 Å) bonds per nm², for the two new faces together.", "The slab is bare and stoichiometric. A learned potential (PET-OMat) chose its cut and starting positions, from which r²SCAN relaxed it.", "The remaining notes are on the crystal's structure and ground state.", "The gap in r²SCAN is typically 20 to 30% too narrow, by our tests."], "caution": "Some of these results are doubtful; see the notes after them.", "structure": {"cell": {"a": 3.973, "c": 15.095}, "sites": [["Sr", "3a", 0, 0, 0], ["C", "3b", 0, 0, 0.5], ["N", "6c", 0, 0, 0.4185]], "relaxed_in": "r²SCAN", "starting_structure": "a measured one from the Crystallography Open Database", "slab": {"atoms": 48, "thickness_A": 15.3, "surface_cell": {"a": 6.81, "b": 7.95, "gamma": 90.0}}}, "values": {"surface_energy_J_per_m2": null, "ionisation_energy_eV": null, "electron_affinity_eV": null}, "ground_state": {"method": "r²SCAN", "program": "dft", "energy_above_hull_meV_per_atom": 0, "magnetic_order": "none"}, "notes_on_the_results": {"notes": ["More than 3.5 Å below the face, neighbouring atoms move 0.6 Å against each other as the slab relaxes, so it may no longer be a piece of this crystal. So its figures are unreliable, and none is given as a value."], "on_the_method": {"known_error": "None applies, since it gives no value."}}, "run_times": {"this_property": ["The learned potential PET-OMat, first guess at the structure, which DFT may not use (4 atoms): 10 s on 4 vCPUs (AMD EPYC).", "The learned potential PET-OMat, screening and relaxations of candidate slabs, 3 runs (at most 128 atoms): from 72 s (1 face) to 4.2 min (14 faces) on 16 vCPUs (AMD EPYC), summing to 7.9 min.", "r²SCAN relaxation in a fixed cell, 5 runs (cell with vacuum): from 9 s (28 atoms, 15 k-points, 4 steps) to 58 s (48 atoms, 9 k-points, 9 steps) on 16 vCPUs, summing to 1.7 min.", "r²SCAN single point, 7 runs: from 6 s (4 atoms, 156 k-points) to 21 s (20 atoms, 24 k-points, cell with vacuum) on 4 vCPUs (AMD EPYC), summing to 75 s.", "r²SCAN single point, 3 runs (cell with vacuum): from 6 s (28 atoms, 24 k-points) to 24 s (48 atoms, 9 k-points) on 16 vCPUs (AMD EPYC), summing to 43 s.", "r²SCAN single point with band energies, 2 runs (cell with vacuum): 19 s (28 atoms, 24 k-points, bands at 33 k-points) and 32 s (40 atoms, 12 k-points, bands at 29 k-points) on 16 vCPUs (AMD EPYC).", "r²SCAN single point with band energies (4 atoms, 108 k-points, bands at 1 k-point): 4 s on 4 vCPUs (AMD EPYC).", "HSE06 single point with band energies (4 atoms, 108 k-points, bands at 2 k-points): 7 s on 16 vCPUs (AMD EPYC).", "HSE06 single point, 2 runs (cell with vacuum): 83 s (20 atoms, 12 k-points) and 2.5 min (28 atoms, 6 k-points) on 16 vCPUs (AMD EPYC).", "Together these used 4.1 vCPU-hours.", "These runs were for 3 cuts of its faces together."]}}